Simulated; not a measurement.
{"conductor": "NiAl (CsCl type)", "grain_boundary": "asymmetric 41.0° boundary (1 -11 7)/(3 -3 1) (Σ57)", "series": ["Asymmetric high-angle grain boundaries in NiAl (CsCl type)", "The asymmetric 41.0° boundary (1 -11 7)/(3 -3 1) (Σ57) in cubic conductors"], "method_of_the_energies": "Plane-wave PAW DFT in our DFT code, at 0 K, without vibrations or spin–orbit coupling. The periodic cell has 288 atoms, and two boundaries about 16 Å apart, which an inversion makes alike. r²SCAN relaxed its atoms (to 0.015 eV/Å, on a coarser mesh, and without the program's test for saddles) and its third vector. The energies are single points on a mesh of 20 k-points in the whole zone, in a single layer along the normal, with a Gaussian smearing of 0.15 eV extrapolated to none, and with the search for lower electronic states on. Those in PBEsol and RPBE are on r²SCAN's structures, scaled evenly to each method's own bulk volume. The plane waves fade out smoothly around 480 eV in r²SCAN, 450 eV in PBEsol and 450 eV in RPBE. The boundary's energy is the excess over the perfect crystal, on the same k-points in the plane, so that much of their error cancels.", "method_of_the_resistance": "Landauer transmission at zero bias between two semi-infinite perfect crystals, from plane-wave PAW DFT in our DFT code, in r²SCAN, PBEsol and LAK (the meta-GGA of Lebeda, Aschebrock and Kümmel), all on one structure. The junction's potential comes from a slab of 421 atoms, with about 15 Å or more of each crystal, k-points that span 38 Å or more, a Gaussian smearing of 0.1 eV and no search for lower electronic states. Each crystal's potential comes from a bulk run of its own. The plane waves fade out smoothly around 480 eV in r²SCAN, 360 eV in PBEsol and 570 eV in LAK. The conductance per area, G, is averaged over the electrons' energies at 300 K, with the atoms at rest, and is summed over 52 inequivalent k-points in r²SCAN, on a fixed mesh of 10×10. With G₁ and G₂ the perfect crystals' ballistic conductances, the specific resistance is 1/G − (1/G₁ + 1/G₂)/2, a formula that takes the arriving electrons' directions to be randomised. 1 fΩ m² is 10⁻¹⁵ Ω m². The junction is one boundary of the periodic cell, cut midway to the next on each side, and not relaxed again. The program's second, refined self-consistent run was left out.", "structure_found_by": "Learned potentials only proposed the structures. 4 independent searches, and one more from their best, made 12,809 trials on the learned NEP89 and PET-MAD-XS, many with annealing, that varied the grains' slide and the boundary's number of atoms, and exchanged unlike atoms, at the crystal's own composition. The learned PET-MAD ranked the best, and another learned potential annealed the lowest again. r²SCAN relaxed 23 candidates, and this is the lowest that ended soundly, as the relaxation's mesh ranked them. No larger repeat was tried, and the search kept the boundary to a layer about 10 Å thick.", "tests": "These tests began from our usual meshes, which have a single layer of k-points along the normal. We tested one randomly drawn high-angle boundary in each of nine conductors, in r²SCAN. Grains about 1.7 times as thick changed the energy by at most 3%. Outside MoSi2, they changed the resistance by 4% in Cu and by under 2% in the rest. In six, 18 Å of each crystal in place of 11, and a finer sum over k-points, each changed the resistance by under 1%. MoSi2's changed by 7% with a longer slab and by 2% with a finer sum. Searches twice as long, from other seeds, changed the energy by at most 1.9% for eight boundaries in elemental metals and eight in compounds, but two of their resistances by 5 and 9%. For one boundary each in CoAl, RhAl, IrAl, NiSi and NiSi2, 22 Å of each crystal in place of 15 changed the resistance by at most 0.4%, though a crystal's potential had strayed by up to 0.5 eV. On 15 ordered grain boundaries in 11 conductors, 25 Å of each crystal in the slab changed the resistance by at most 0.5%. As a second code, SIESTA with TBtrans repeated 21 of our smaller general boundaries and faults in PBEsol, on the same structures and by the same formula. Of those, 9 had guests, and all were drawn at random. Our DFT code's whole resistance differed from SIESTA's by a median 0.9%, and by at most 19%.", "lab_check": "We found no usable measurement of the resistance of a boundary or fault in such a compound. On elemental metals' clean boundaries this method missed its lab check, as in earlier studies, since real polycrystals resisted up to several times as much. These energies haven't been compared with measurements.", "geometry": {"chosen": "At random, from the boundaries with unlike planes on the two sides that fit a small periodic cell, are turned by over 15° and lie over 10° from a symmetric one, leaving out those near Σ3 to Σ11. It stands for a general boundary, but isn't a draw from a real film's.", "lower grain": {"plane": "(1 -11 7)", "along_x": "[-1 -2 -3]"}, "upper grain": {"plane": "(3 -3 1)", "along_x": "[-1 -2 -3]"}, "disorientation_deg": 41.0, "that_smallest_equivalent_rotation's_axis_from_the_boundary's_normal_deg": 90, "sigma": 57, "largest_strain_of_either_grain_in_the_plane_percent": 0.0, "r²SCAN_lattice_constants_A": [2.864, 2.864, 2.864]}, "doubts": ["Some of these results are doubtful; see the notes after them."], "energy_J_m2": {"r²SCAN": 1.41, "PBEsol": 1.32, "RPBE": 1.16}, "resistance": {"r²SCAN": {"specific_resistance_fOhm_m2": 1.03, "conductance_per_fOhm_m2": 0.5009, "perfect_crystal's_ballistic_conductance_per_fOhm_m2": {"lower grain": 1.02, "upper grain": 1.04}, "percent_of_channels_reflected": {"lower grain": 51.0, "upper grain": 52.0}, "percent_that_must_reflect_for_want_of_a_channel_at_the_same_wavevector_of_this_cell": {"lower grain": 3.0, "upper grain": 5.0}, "change_in_the_resistance_on_every_other_k_point_percent": -1.0}, "PBEsol": {"specific_resistance_fOhm_m2": 0.988, "conductance_per_fOhm_m2": 0.5123, "perfect_crystal's_ballistic_conductance_per_fOhm_m2": {"lower grain": 1.03, "upper grain": 1.05}, "percent_of_channels_reflected": {"lower grain": 50.2, "upper grain": 51.1}, "percent_that_must_reflect_for_want_of_a_channel_at_the_same_wavevector_of_this_cell": {"lower grain": 3.0, "upper grain": 5.0}, "change_in_the_resistance_on_every_other_k_point_percent": -1.1}, "LAK": {"specific_resistance_fOhm_m2": 1.09, "conductance_per_fOhm_m2": 0.4869, "perfect_crystal's_ballistic_conductance_per_fOhm_m2": {"lower grain": 1.02, "upper grain": 1.04}, "percent_of_channels_reflected": {"lower grain": 52.4, "upper grain": 53.4}, "percent_that_must_reflect_for_want_of_a_channel_at_the_same_wavevector_of_this_cell": {"lower grain": 3.0, "upper grain": 5.0}, "change_in_the_resistance_on_every_other_k_point_percent": -0.6}}, "its_range_across_methods_as_percent_of_their_mean": 9.4, "resistivity_that_one_such_boundary_across_a_line_every_10_nm_would_add_uOhm_cm": {"r²SCAN": 10.3, "PBEsol": 9.88, "LAK": 10.9}, "resistance_over_that_of_a_wall_that_scatters_every_electron_at_random": {"r²SCAN": 1.1, "PBEsol": 1.0, "LAK": 1.1}, "copper_by_the_same_methods": {"of": "the same boundary", "specific_resistance_fOhm_m2": {"r²SCAN": 0.194, "PBEsol": 0.192, "LAK": 0.199}, "this_one's_over_that": {"r²SCAN": 5.3, "PBEsol": 5.1, "LAK": 5.5}}, "another_form_of_this_boundary": {"about": "In r²SCAN, the highest form on which one of the searches ended, as the relaxation's mesh ranked them.", "energy_J_m2": 1.42, "specific_resistance_fOhm_m2": 0.846}, "the_boundary": {"about": "In r²SCAN, against the perfect crystal with as many atoms. An atom is disturbed if its dozen or so nearest neighbours lie, as a root mean square, over 0.25 Å from their places on either side, where one of the wrong element counts as missing.", "repeat's_area_A2": 107.2, "excess_volume_A3_per_A2": 0.36, "disturbed_atoms_per_nm2": 53.2, "thickness_of_their_layer_A": 8.3, "change_in_pairs_within_2.67_A_per_nm2": {"Al–Al": 6.5, "Al–Ni": -37.3, "Ni–Ni": 17.7}, "shortest_distances_A": {"Al–Al": {"here": 2.57, "in_the_bulk": 2.86}, "Al–Ni": {"here": 2.29, "in_the_bulk": 2.48}, "Ni–Ni": {"here": 2.34, "in_the_bulk": 2.86}}, "roomiest_hole's_distance_to_its_atoms_A": {"here": 2.21, "in_the_bulk": 1.6}}, "structure": {"repeat_in_the_plane_A": [[10.7152, 0.0, 0.0], [3.8269, 10.0085, 0.0]], "lower_crystal": {"fills_the_heights_below_A": -0.055, "vectors_A": [[-3.8269, -10.0085, 0.0], [10.7152, 0.0, 0.0], [-0.7654, 2.7509, 0.219]], "atoms_A": [["Ni", 2.296, -0.878, 0.328], ["Al", 0.0, 0.0, 0.0]]}, "atoms_between_A": [["Al", 0.0, 0.0, 0.0], ["Ni", 6.887, 6.382, 0.113], ["Al", 9.951, 2.756, 0.229], ["Ni", 6.104, 9.118, 0.328], ["Al", 9.187, 5.52, 0.464], ["Ni", 1.54, 1.867, 0.562], ["Al", 8.416, 8.267, 0.69], ["Ni", 11.489, 4.633, 0.794], ["Al", 3.831, 0.983, 0.885], ["Ni", 10.741, 7.4, 1.026], ["Al", 3.079, 3.727, 1.078], ["Ni", 6.127, 0.126, 1.208], ["Al", 13.029, 6.499, 1.285], ["Ni", 5.381, 2.845, 1.393], ["Al", 12.26, 9.266, 1.517], ["Ni", 4.633, 5.608, 1.595], ["Al", 7.66, 1.997, 1.756], ["Ni", 3.85, 8.386, 1.852], ["Al", 6.901, 4.736, 1.973], ["Ni", 9.971, 1.131, 2.085], ["Al", 6.139, 7.486, 2.208], ["Ni", 9.186, 3.861, 2.318], ["Al", 1.542, 0.235, 2.415], ["Ni", 8.44, 6.618, 2.543], ["Al", 11.485, 2.999, 2.625], ["Ni", 7.638, 9.378, 2.816], ["Al", 10.718, 5.742, 2.878], ["Ni", 3.076, 2.074, 2.988], ["Al", 9.943, 8.488, 3.11], ["Ni", 2.303, 4.859, 3.124], ["Al", 5.362, 1.209, 3.303], ["Ni", 12.283, 7.631, 3.351], ["Al", 4.616, 3.954, 3.437], ["Ni", 7.656, 0.344, 3.583], ["Al", 3.871, 6.701, 3.63], ["Ni", 6.906, 3.111, 3.876], ["Al", 13.764, 9.535, 3.961], ["Ni", 6.121, 5.791, 4.097], ["Al", 9.194, 2.205, 4.195], ["Ni", 5.345, 8.646, 4.279], ["Al", 8.437, 4.987, 4.374], ["Ni", 0.758, 1.376, 4.45], ["Al", 7.636, 7.735, 4.6], ["Ni", 10.713, 4.053, 4.779], ["Al", 2.279, 3.23, 4.978], ["Al", 3.054, 0.53, 4.984], ["Ni", 9.927, 6.829, 5.017], ["Al", 12.239, 5.972, 5.191], ["Ni", 9.142, 9.552, 5.266], ["Ni", 4.642, 2.405, 5.333], ["Al", 11.525, 8.714, 5.425], ["Ni", 3.834, 5.032, 5.448], ["Ni", 3.111, 7.764, 5.59], ["Al", 6.878, 1.403, 5.629], ["Al", 6.11, 4.224, 6.118], ["Al", 5.39, 6.995, 6.133], ["Ni", 8.467, 3.413, 6.151], ["Ni", 9.123, 0.798, 6.288], ["Al", 4.575, 9.776, 6.291], ["Ni", 7.645, 6.115, 6.371], ["Ni", 6.937, 8.802, 6.699], ["Al", 11.0, 2.431, 6.734], ["Al", 10.021, 5.124, 6.945], ["Ni", 12.311, 4.51, 7.084], ["Al", 9.136, 7.767, 7.218], ["Ni", 11.471, 7.05, 7.253], ["Al", 3.56, 3.255, 7.296], ["Al", 4.651, 0.695, 7.402], ["Ni", 10.679, 9.626, 7.444], ["Al", 3.244, 6.176, 7.456], ["Al", 13.184, 8.774, 7.667], ["Ni", 6.885, 2.415, 7.699], ["Ni", 2.289, 1.055, 7.842], ["Al", 7.839, 4.787, 8.315], ["Ni", 9.283, 2.789, 8.348], ["Ni", 5.75, 6.219, 8.442], ["Ni", 10.577, 0.628, 8.443], ["Al", 5.434, 8.745, 8.63], ["Al", 8.15, 0.745, 8.988], ["Al", 5.574, 3.828, 9.062], ["Ni", 11.762, 3.07, 9.12], ["Ni", 3.371, 4.676, 9.3], ["Ni", 3.624, 7.4, 9.353], ["Al", 11.869, 5.662, 9.36], ["Ni", 11.783, 8.144, 9.437], ["Ni", 5.714, 1.348, 9.473], ["Al", 9.593, 9.007, 9.599], ["Al", 3.417, 2.269, 9.697], ["Ni", 9.571, 6.553, 9.744], ["Ni", 7.323, 9.858, 9.841], ["Al", 7.261, 7.413, 10.085], ["Al", 9.678, 4.127, 10.214], ["Al", 1.247, 0.867, 10.293], ["Ni", 7.198, 5.082, 10.586], ["Ni", 9.665, 1.678, 10.628], ["Al", 13.513, 9.208, 10.76], ["Al", 7.332, 2.591, 10.794], ["Al", 4.907, 5.917, 10.811], ["Ni", 7.334, 0.076, 11.243], ["Ni", 13.227, 6.649, 11.273], ["Ni", 4.935, 3.366, 11.299], ["Al", 2.603, 4.228, 11.514], ["Al", 11.022, 7.615, 11.579], ["Al", 4.954, 0.89, 11.618], ["Ni", 8.706, 8.45, 11.826], ["Ni", 11.08, 5.203, 11.868], ["Ni", 2.692, 1.783, 12.006], ["Al", 6.444, 9.311, 12.111], ["Al", 8.79, 6.034, 12.149], ["Al", 11.126, 2.734, 12.197], ["Ni", 8.834, 3.599, 12.456], ["Ni", 6.496, 6.864, 12.529], ["Ni", 0.372, 0.287, 12.531], ["Al", 4.186, 7.789, 12.746], ["Al", 8.814, 1.139, 12.846], ["Al", 6.501, 4.432, 12.85], ["Ni", 12.636, 8.693, 13.133], ["Ni", 4.202, 5.333, 13.143], ["Ni", 6.517, 1.972, 13.151], ["Al", 10.313, 9.528, 13.499], ["Al", 12.611, 6.21, 13.526], ["Al", 4.217, 2.864, 13.564], ["Ni", 1.919, 3.737, 13.825], ["Ni", 10.294, 7.081, 13.843], ["Ni", 4.164, 0.369, 13.844], ["Al", 10.327, 4.624, 14.147], ["Al", 8.007, 7.941, 14.16], ["Al", 1.898, 1.271, 14.218], ["Ni", 5.705, 8.806, 14.418], ["Ni", 8.024, 5.486, 14.478], ["Ni", 10.329, 2.151, 14.509], ["Al", 8.032, 3.037, 14.788], ["Al", 5.73, 6.369, 14.821], ["Al", 14.145, 9.706, 14.823], ["Ni", 3.445, 7.262, 15.121], ["Ni", 8.017, 0.58, 15.135], ["Ni", 5.745, 3.914, 15.175], ["Al", 5.724, 1.448, 15.466], ["Al", 3.449, 4.801, 15.467], ["Al", 11.855, 8.133, 15.476], ["Ni", 9.553, 9.004, 15.77], ["Ni", 11.871, 5.666, 15.778], ["Ni", 3.445, 2.346, 15.848], ["Al", 7.251, 9.877, 16.129], ["Al", 11.856, 3.212, 16.131], ["Al", 9.573, 6.556, 16.133]], "upper_crystal": {"fills_the_heights_above_A": 16.296, "vectors_A": [[-2.2961, 3.3362, 0.0], [-8.4191, -3.3362, 0.0], [-2.2961, -1.5803, 0.657]], "atoms_A": [["Ni", 3.437, 2.334, 15.803], ["Al", 1.141, 3.212, 16.131]]}}, "notes_on_the_results": {"doubts": ["In r²SCAN another form, within 0.01 J/m² of this one, resists 18% less."]}, "run_times": ["r²SCAN relaxation of the bulk, in our DFT code (2 atoms): 6 s on 16 vCPUs (AMD EPYC).", "search for the boundary's low forms, on the learned potentials NEP89, PET-MAD-XS and PET-MAD, 5 runs: 6,702 to 6,751 s each on 32 vCPUs (AMD EPYC).", "anneals by molecular dynamics, and relaxations with a learned potential, and not DFT, 3 runs (278 to 282 atoms): 261 to 467 s each on one shared H100.", "r²SCAN relaxation of a form of the boundary, in our DFT code, 20 runs (278 to 294 atoms): 138 to 546 s each on 16 vCPUs (AMD EPYC, Intel Xeon, Intel Xeon 6975P-C).", "r²SCAN single points of the grains' perfect crystals, in our DFT code, 2 runs (2 atoms): 7 to 53 s each on 16 vCPUs (AMD EPYC, Intel Xeon 6975P-C).", "r²SCAN relaxation of a form of the boundary, in our DFT code, 3 runs (280 to 288 atoms): 12 to 13 s each on one H100.", "r²SCAN single point of the bicrystal, in our DFT code, 2 runs (278 to 288 atoms): 2,307 to 2,882 s each on 32 vCPUs (Intel Xeon).", "PBEsol relaxation of the bulk, in our DFT code (2 atoms): 6 s on 16 vCPUs (AMD EPYC).", "PBEsol single point of the bicrystal, in our DFT code (288 atoms): 537 s on 32 vCPUs (AMD EPYC).", "PBEsol single points of the grains' perfect crystals, in our DFT code (2 atoms): 42 s on 16 vCPUs (Intel Xeon 6975P-C).", "RPBE relaxation of the bulk, in our DFT code (2 atoms): 6 s on 16 vCPUs (AMD EPYC).", "RPBE single point of the bicrystal, in our DFT code (288 atoms): 601 s on 32 vCPUs (AMD EPYC).", "RPBE single points of the grains' perfect crystals, in our DFT code (2 atoms): 71 s on 16 vCPUs (Intel Xeon).", "r²SCAN transmission in our DFT code, 2 runs (416 to 421 atoms): 227 to 228 s each on one H100.", "PBEsol transmission in our DFT code (421 atoms): 166 s on one H100.", "LAK transmission in our DFT code (421 atoms): 287 s on one H100."]}